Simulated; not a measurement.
{"formula": "PaVO4F", "space_group": "C2/m", "property": "altermagnetism and spin splitting", "method": {"name": "r²SCAN", "program": "dft", "known_error": "Its classing of a given order agreed with a second analysis for all 137 antiferromagnets in our tests, so it is as sure as the calculated order and structure."}, "notes": ["The values leave out spin–orbit coupling.", "The remaining notes are on the crystal's structure and ground state.", "Few compounds of Pa have been made, so a missing competing phase is likelier than usual.", "r²SCAN can choose the wrong magnetic order, or give one to a crystal that really has none."], "caution": "The crystal's structure or ground state is in some doubt; see the notes after the results.", "structure": {"cell": {"a": 9.545, "b": 6.883, "c": 6.808, "beta": 107.46}, "sites": [["Pa", "4i", 0.2204, 0, 0.1101], ["V", "4i", 0.3536, 0, 0.6996], ["O", "4i", 0.2505, 0, 0.4477], ["O", "4i", 0.4575, 0, 0.236], ["O", "8j", 0.2042, 0.311, 0.1487], ["F", "4i", 0.0176, 0, 0.8309]], "relaxed_in": "r²SCAN", "starting_structure": "a calculated one from the Alexandria database"}, "values": {"is_altermagnet": false, "largest_spin_moment_within_a_sphere_μB": 0.63}, "ground_state": {"method": "r²SCAN", "program": "dft", "energy_above_hull_meV_per_atom": 62, "magnetic_order": "antiferromagnetic"}, "notes_on_the_results": {"notes": ["In the calculated order, spins are opposed in all of the V–V pairs at 4.21 Å and in all at 4.44 Å. The real crystal's pattern can be another.", "It isn't an altermagnet, since an inversion takes one spin's atoms to the other's, which makes the two spins' bands the same at every k-point. None of the orders that were searched is one.", "The remaining notes are on the crystal's structure and ground state.", "Without a U, the gap in r²SCAN of a compound with moments on an open d shell can be several times too narrow."]}}